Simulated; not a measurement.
{"formula": "CaCoTeO6", "space_group": "C2", "property": "magnetic ordering temperature, exchange couplings and magnons", "method": {"name": "r²SCAN+U (U = 2.3 eV on Co) fit to collinear orders' energies, with a classical Monte Carlo", "program": "The DFT code and UppASD 6.0.2", "known_error": "On oxides and fluorides with a U it was mostly too low, and came within a quarter of the measured ordering temperature for 7 of 9 in our first test but only 1 of 11 in a second, where it gave 0.1 to 2 times the measured one, and it was far too high for a ferromagnetic iodide."}, "notes": ["These values belong to the calculated collinear order, which may well not be the real one, and another order would have others.", "The couplings are from the energies of collinear orders, with the relaxed crystal held. 20 runs were made, in cells of up to 36 atoms. The k-meshes have 24 to 60 points.", "The model leaves out anisotropy, which can hold a collinear order against a small gain.", "The Curie–Weiss temperature is much rougher than an ordering temperature, and can have the wrong sign where couplings compete.", "A coupling's neighbours are the number of such pairs that an atom of its first site has, on average.", "With the same couplings, quantum spins S would have mean-field and Curie–Weiss temperatures (S + 1)/S times as large as these classical ones.", "With a U the couplings and magnons may still be too strong. Classical spins order too low, which can hide that in the temperature.", "The values leave out spin–orbit coupling.", "The remaining notes are on the crystal's structure and ground state.", "The crystal's structure is within 0.1 Å of space group P312.", "In our tests on oxides, the gap in r²SCAN with a U missed measured ones by 0.5 eV on average, and was about as often too wide as too narrow.", "r²SCAN+U can choose the wrong magnetic order, or give one to a crystal that really has none.", "With a U, an order of the d orbitals can distort a crystal far more than it really does."], "caution": "Some of these results are doubtful; see the notes after them.", "values": {"curie_temperature_K": null, "mean_field_temperature_K": null, "curie_weiss_temperature_K": 5.9, "model_keeps_the_order": false, "magnon_bandwidth_meV": null, "mean_spins_with_what_they_induce_μB": {"Co": 1.0}, "chief_couplings": [{"pair": "Co–Co", "distance_Å": 4.98, "neighbours": 4, "J_meV": 0.18}, {"pair": "Co–Co", "distance_Å": 5.03, "neighbours": 2, "J_meV": 0.45}, {"pair": "Co–Co", "distance_Å": 5.09, "neighbours": 2, "J_meV": -0.01}, {"pair": "Co–Co", "distance_Å": 7.12, "neighbours": 2, "J_meV": -0.03}, {"pair": "Co–Co", "distance_Å": 7.19, "neighbours": 2, "J_meV": -0.01}]}, "structure": {"cell": {"a": 5.028, "b": 8.603, "c": 5.085, "beta": 90.57}, "sites": [["Ca", "2a", 0, 0, 0], ["Co", "2b", 0, 0.6699, 0.5], ["Te", "2b", 0, 0.331, 0.5], ["O", "4c", 0.129, 0.5019, 0.7071], ["O", "4c", 0.1795, 0.8087, 0.7086], ["O", "4c", 0.1908, 0.1835, 0.7113]], "relaxed_in": "r²SCAN+U (U = 2.3 eV on Co)", "starting_structure": "a guess, made by putting other elements into a structure that a learned potential had relaxed, and scaling its cell"}, "ground_state": {"method": "r²SCAN+U", "program": "dft", "energy_above_hull_meV_per_atom": 7, "magnetic_order": "ferromagnetic", "kind_of_order_is_decided_in_this_method": false}, "notes_on_the_results": {"notes": ["They are fitted to E = −Σ J e·e over pairs of unit vectors, so a positive J favours parallel spins. There are 7 couplings, out to 7.2 Å, which take in those of longer bonds. Of the couplings, 2 are too small to tell from none, and taken as none. The fit misses the energies by 0.00 meV per spin, where those energies span 1.4 meV per spin. One of the orders lies 0.11 meV per spin below the calculated order.", "All of one atom's couplings add up to: Co +1.52 meV.", "Cooled in UppASD, the model ends in another collinear order, 0.10 meV per spin below this order. That gain is 12.0% of the cooled state's energy. In that state the Co–Co pairs at 5.09 Å that are parallel in this order have a mean cosine of −1.00, and the Co–Co pairs at 7.12 Å that are parallel in this order have a mean cosine of −1.00.", "In a classical Monte Carlo (UppASD) the cooled state orders at 4.3 K, against 6.7 K in mean field. Since that state isn't the collinear order that was calculated, neither of its temperatures is given as a value.", "The remaining notes are on the crystal's structure and ground state.", "The crystal's relaxation began in space group P312 with 9 atoms in the primitive cell, and didn't keep that symmetry.", "The magnetic order is undecided, since the lowest states are too close to rank with confidence.", "The gap depends on the order: in r²SCAN+U and on the same k-points, another state, with opposed spins and no net moment, has a gap that is 0.07 eV wider."]}, "run_times": {"this_property": ["r²SCAN+U single point, 6 runs (18 atoms, spin-polarised): from 22 s (48 k-points) to 34 s (45 k-points) on 4 vCPUs (AMD EPYC), summing to 2.8 min.", "r²SCAN+U single point, 14 runs (spin-polarised): from 11 s (18 atoms, 50 k-points) to 31 s (36 atoms, 24 k-points) on 16 vCPUs (AMD EPYC), summing to 5.3 min.", "UppASD, classical Heisenberg Monte Carlo temperature scan with the model's ground state (1 spin and 6 couplings per cell, supercells of some thousands of spins): 19 s on 16 vCPUs (Intel Xeon).", "Together these used 1.7 vCPU-hours."]}}